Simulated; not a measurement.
{"formula": "C4H8Cl2GeO2", "space_group": "C2/c", "property": "Seebeck coefficient against doping and temperature", "of": {"carriers": "holes"}, "method": {"name": "Boltzmann equation at a constant relaxation time, on r²SCAN's bands with spin–orbit coupling and without rVV10", "program": "The DFT code and BoltzTraP2 26.3.1", "known_error": "In our only tests with gaps over 1 eV in r²SCAN, on three oxides and TiCoSb, whose gaps reach 2.2 eV, it fell short of all 14 measured coefficients, typically by a third. Our checks add no k-points between the lines that a note describes, so a value can occasionally be off by several times what they show, above all where many bands cross near an edge, as in a supercell."}, "notes": ["Each mass is that of one parabolic band with as many holes and the same conductivity or Seebeck coefficient.", "The values without an axis are for grains of all orientations side by side. In so low a symmetry the axes are the conductivity's principal ones, which are found anew at each doping and temperature.", "While one sign of carrier conducts, the coefficient depends on how the relaxation time changes with energy, and not on its length. The second set of values has scattering in proportion to the density of states, which in doped crystals missed measurements by more, nearly always falling short, and sometimes had the wrong sign.", "The highest power factor is sought among the dopings of 10¹⁷ to 10²¹ per cm³ that give the coefficient the carriers' own sign, and leave the Fermi level within 0.5 eV of the gap.", "Doping only moves the Fermi level in the static crystal's bands, which is crude at 10²¹ per cm³. Phonon drag and polarons are left out, and whether the crystal can be so doped or so heated isn't calculated.", "The remaining notes are on the crystal's structure and ground state.", "The gap in r²SCAN+rVV10 is typically 20 to 30% too narrow, by our tests."], "structure": {"cell": {"a": 7.521, "b": 11.63, "c": 8.576, "beta": 96.42}, "sites": [["Ge", "4e", 0, 0.0234, 0.25], ["H", "8f", 0.1211, 0.3599, 0.9066], ["H", "8f", 0.1205, 0.4313, 0.4075], ["H", "8f", 0.1636, 0.2899, 0.7294], ["H", "8f", 0.1636, 0.3603, 0.2314], ["C", "8f", 0.0984, 0.3631, 0.7784], ["C", "8f", 0.0984, 0.434, 0.2791], ["O", "8f", 0.1817, 0.4645, 0.7239], ["Cl", "8f", 0.0173, 0.1592, 0.4465]], "relaxed_in": "r²SCAN+rVV10", "starting_structure": "a measured one from the Crystallography Open Database"}, "values": {"net_doping_per_cm3": [1e+18, 1e+19, 1e+20, 1e+21], "seebeck_coefficient_microvolt_per_K": {"300 K": [668, 470, 276, 110], "600 K": [750, 552, 354, 162], "900 K": [780, 582, 383, 184]}, "seebeck_coefficient_with_scattering_by_density_of_states_microvolt_per_K": {"300 K": [602, 405, 212, 65], "600 K": [702, 503, 307, 131], "900 K": [758, 560, 363, 176]}, "seebeck_coefficient_by_axis_microvolt_per_K": {"best conducting": {"300 K": [675, 477, 284, 116], "600 K": [755, 556, 359, 165], "900 K": [783, 584, 386, 186]}, "second": {"300 K": [668, 470, 277, 110], "600 K": [750, 552, 355, 163], "900 K": [781, 583, 384, 186]}, "third": {"300 K": [626, 428, 233, 64], "600 K": [706, 508, 311, 124], "900 K": [746, 547, 349, 154]}}, "conductivity_over_relaxation_time_1e18_per_ohm_m_s": {"300 K": [0.012, 0.12, 1.2, 11], "600 K": [0.0098, 0.098, 0.97, 8.7], "900 K": [0.008, 0.079, 0.79, 7.2]}, "conductivity_over_relaxation_time_by_axis_1e18_per_ohm_m_s": {"best conducting": {"300 K": [0.018, 0.18, 1.8, 17], "600 K": [0.015, 0.15, 1.5, 14], "900 K": [0.013, 0.13, 1.2, 12]}, "second": {"300 K": [0.016, 0.15, 1.5, 13], "600 K": [0.012, 0.12, 1.2, 11], "900 K": [0.01, 0.1, 0.99, 9.1]}, "third": {"300 K": [0.0035, 0.034, 0.32, 1.9], "600 K": [0.0019, 0.019, 0.18, 1.3], "900 K": [0.0013, 0.013, 0.12, 1.0]}}, "fermi_level_below_the_valence_band_top_eV": {"300 K": [-0.14, -0.08, -0.01, 0.08], "600 K": [-0.33, -0.21, -0.09, 0.05], "900 K": [-0.55, -0.37, -0.19, 0.0]}, "conductivity_mass_in_electron_masses": {"300 K": [2.3, 2.3, 2.3, 2.7], "600 K": [2.9, 2.9, 2.9, 3.2], "900 K": [3.5, 3.5, 3.6, 3.9]}, "seebeck_mass_in_electron_masses": {"300 K": [3.9, 3.9, 3.9, 4.1], "600 K": [3.6, 3.6, 3.6, 3.4], "900 K": [3.1, 3.1, 3.0, 2.8]}, "highest_power_factor_over_relaxation_time_1e10_W_per_m_K2_s": {"300 K": 14, "600 K": 23, "900 K": 25}, "doping_at_that_power_factor_per_cm3": {"300 K": 6e+20, "600 K": 8e+20, "900 K": 9e+20}, "seebeck_coefficient_at_that_power_factor_microvolt_per_K": {"300 K": 147, "600 K": 181, "900 K": 191}, "gap_of_these_bands_eV": 4.41}, "ground_state": {"method": "r²SCAN+rVV10", "program": "dft", "energy_above_hull_meV_per_atom": 179, "magnetic_order": "none"}, "notes_on_the_results": {"notes": ["The bands have a gap of 4.41 eV, against a gap of 4.42 eV without spin–orbit coupling.", "Within 0.3 eV of their top, the valence bands have maxima at the zone-boundary point k = (0, 1, 0.5) (one valley, shared by 2 bands). Here k is in the reciprocal axes of the conventional cell. Valleys with a barrier of under 15 meV between them count as one. Where two bands cross, the interpolation can make the crossing look like a valley.", "The sums count the calculated bands' states within 1.2 eV of the band edges, with BoltzTraP2's limit on the Fermi function's argument (fd._FD_XMAX) set to 60. For the second set, our script finds the mean squared velocity at each energy in bins of 0.005 meV, on up to eight randomly shifted k-meshes.", "BoltzTraP2 interpolated the bands from 601 k-points that symmetry leaves distinct, and misses further points near the edges by about 1 meV. The crystal's lattice planes lie up to 8.5 Å apart, so each k-point near a band edge was put on a line of 12 across the zone, at right angles to those planes. As a check, the sums were repeated with lines of half as many, and with a Fourier series that is smoother from one line to the next, each time with other random shifts. That changes the given tables of Seebeck coefficients and conductivities by 4% or less, with a coefficient's size taken as at least 86 μV/K and at most 500."]}, "run_times": {"this_property": ["r²SCAN single point (34 atoms, 24 k-points): 12 s on 4 vCPUs (AMD EPYC).", "r²SCAN single point (34 atoms, 135 k-points): 14 s on 16 vCPUs (AMD EPYC).", "r²SCAN single point with band energies, 4 runs (34 atoms, 24 k-points): from 8 s (bands at 49 k-points) to 15 s (bands at 78 k-points) on 16 vCPUs (AMD EPYC), summing to 41 s.", "r²SCAN+SOC single point with band energies, 2 runs (34 atoms, 24 k-points): 30 s (bands at 42 k-points) and 1.8 min (bands at 228 k-points) on 16 vCPUs (AMD EPYC).", "r²SCAN+SOC single point with band energies, 2 runs (34 atoms, 24 k-points): 74 s (bands at 188 k-points) and 4.1 min (bands at 189 k-points) on 16 vCPUs (Intel Xeon).", "BoltzTraP2, band interpolation and Boltzmann transport, 3 runs (34 atoms, 10 bands): from 10 s to 10 s (both of those: 601 irreducible k-points) on 4 vCPUs (AMD EPYC), summing to 30 s.", "BoltzTraP2, band interpolation and search for valleys (34 atoms, 10 bands, 230 irreducible k-points): 2 s on 4 vCPUs (Intel Xeon).", "Together these used 2.3 vCPU-hours."]}}